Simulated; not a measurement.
{"formula": "MnIn2AlSe6", "space_group": "C2/c", "property": "magnetic ground state among collinear orders", "method": {"name": "r²SCAN+rVV10", "program": "dft", "known_error": "On metals of V to Ni other than oxides and halides in our tests, it told rightly whether a magnet has a net moment or is an antiferromagnet in 82 of 96, made strong magnets' net moments 14% too large on average, and gave moments to 13 of 22 that have no magnetic order. Its competing phases and elements may have used any of our builds. Put on one zero, their energies agreed within 0.13 meV per atom in nine of ten, but about one magnetic run in fifty ended in another state."}, "notes": ["The moments are spins alone, and a site's is that within a sphere whose radius is about 0.4 of its atom's shortest bond.", "A label such as Se1 counts that element's sites, in the structure's order.", "The polarisation is averaged over about 0.1 eV.", "r²SCAN+rVV10 can give a metal moments that are too large, or that the real one lacks, and can choose the wrong order."], "caution": "Some of these results are doubtful; see the notes after them.", "structure": {"cell": {"a": 12.467, "b": 11.418, "c": 6.877, "beta": 96.07}, "sites": [["Mn", "4e", 0, 0.0859, 0.25], ["In", "8f", 0.1782, 0.4041, 0.2807], ["Al", "4e", 0, 0.7536, 0.25], ["Se", "8f", 0.1096, 0.0821, 0.6192], ["Se", "8f", 0.1178, 0.2228, 0.079], ["Se", "8f", 0.1335, 0.3907, 0.638]], "relaxed_in": "r²SCAN+rVV10", "starting_structure": "a calculated one from the Alexandria database"}, "values": {"magnetic_order": "ferromagnetic", "kind_of_order_is_decided_in_this_method": false, "net_moment_μB_per_formula_unit": 4.0, "magnetisation_T": 0.19, "site_moments_μB": {"Mn": 3.9, "Se1": -0.03, "Se2": -0.06}, "spin_polarisation_at_fermi_level_percent": 100, "whole_band_gap_of_the_insulating_spin_eV": 0.97, "list_of_orders": [{"order": "parallel spins", "energy_meV_per_magnetic_atom": 0}, {"order": "spins opposed in none of the Mn–Mn pairs at 3.96 Å and half at 7.76 Å", "energy_meV_per_magnetic_atom": 2.1}, {"order": "spins opposed in none of the Mn–Mn pairs at 3.96 Å and all at 7.76 Å", "energy_meV_per_magnetic_atom": 2.9}, {"order": "spins opposed in half of the Mn–Mn pairs at 3.96 Å and all at 7.76 Å", "energy_meV_per_magnetic_atom": 6.4}, {"order": "spins opposed in all of the Mn–Mn pairs at 3.96 Å and none at 7.76 Å", "energy_meV_per_magnetic_atom": 15.8}]}, "ground_state": {"method": "r²SCAN+rVV10", "program": "dft", "energy_above_hull_meV_per_atom": 83}, "notes_on_the_results": {"notes": ["By their coarse meshes of k-points, the list's energies can be several meV off.", "The magnetic order is undecided, since the lowest states are too close to rank with confidence. One of them has opposed spins and no net moment, and the values are for another.", "This is the lowest state found from nine collinear starts. The list's distances and energies, per Mn, are from rougher runs with fewer k-points, on the structure relaxed from parallel spins. With the full k-points, and relaxed only where that promised a gain, the best other state lies 1.9 meV per Mn higher. The list leaves out further states, from +10.2 up.", "It is a half-metal, with its gap in the minority spin.", "The ground state's bands, in r²SCAN+rVV10, touch or overlap only slightly, and that functional can close a real gap."]}}